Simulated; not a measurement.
{"formula": "Ag2BeSiSe4", "space_group": "I-4", "property": "point defect", "of": {"defect": "interstitial H"}, "method": {"name": "HSE06 supercell at one k-point, with the atoms held where r²SCAN left them after a search in PBEsol, and corrected for its size", "program": "VASP 6.6.1, with our DFT code for the band gap and the permittivities, and pydefect 0.10.1 for the correction", "known_error": "Hydrogen's levels were 0.09 eV from measured ones on average in eight semiconductors."}, "notes": ["Charges from +1 to −1 were calculated, in a supercell of 48 atoms whose images lie 10.7 Å apart. There, at one mean-value k-point, away from Γ, VASP relaxed ten defect structures with PBEsol, and then, with r²SCAN, the best at each charge that the defect held. A relaxation stops, often at its first step in the second functional, once it is predicted to gain under 4 meV more in the first or 8 meV in the second, and that gain is counted. One that runs out of steps may have up to 50 meV left. The size correction (after Kumagai and Oba) uses a static permittivity of 8.9 to 9.6 by axis.", "Only its likeliest places were calculated, so a lower one may have been missed. Only the nearest neighbours are listed, so longer bonds may be left out.", "The remaining notes are on the crystal's structure and ground state.", "r²SCAN puts Cu's and Ag's filled d levels too high, so such a compound's gap is typically 0.6 to 1.1 eV too narrow, and can close."], "caution": "Some of these results are doubtful; see the notes after them.", "structure": {"cell": {"a": 5.907, "c": 10.243}, "sites": [["Ag", "2a", 0, 0, 0], ["Ag", "2c", 0, 0.5, 0.25], ["Be", "2b", 0, 0, 0.5], ["Si", "2d", 0, 0.5, 0.75], ["Se", "8g", 0.1946, 0.2484, 0.6219]], "relaxed_in": "r²SCAN", "starting_structure": "a calculated one from the Alexandria database"}, "values": {"host_band_gap_eV": 2.44, "stable_charges": [1, -1], "transition_levels": [{"charges": "+1/-1", "above_valence_band_eV": 1.38, "below_conduction_band_eV": 1.06}]}, "ground_state": {"method": "r²SCAN", "program": "our DFT code", "energy_above_hull_meV_per_atom": 17, "magnetic_order": "none"}, "notes_on_the_results": {"notes": ["VASP then ran HSE06 on four of the defect's structures and on the perfect cell, with the atoms held. Those are the states that were stable in r²SCAN or might become so, and the hybrid hasn't tested any other charge. The valence-band top is the perfect cell's highest level, moved by r²SCAN's step from its k-point to the true top, and the gap of 2.4 eV is HSE06's by our DFT code.", "As the Fermi level rises through the gap, the defect's charge goes from +1 to −1. (+1/−1) lies 1.38 eV above the valence-band top and 1.06 eV below the conduction-band bottom. It takes more than one electron at once (negative U), and there the charge 0 lies 0.68 eV higher.", "Counting from the valence-band top, the study from r²SCAN's energies, in the same gap, has (+1/−1) at 1.28 eV.", "At a charge of +1, it has 1 Se at 1.53 Å, and one Ag atom has moved 0.7 Å away from it. At a charge of −1, it has 1 Si at 1.47 Å.", "HSE06 often makes so wide a gap too narrow, by a few tenths of an eV or, in the widest, by over 2 eV, so levels may lie further from one edge or both than is given, and one just inside the true gap may be missed."]}, "run_times": {"this_property": ["Our DFT code, r²SCAN single point (8 atoms, 4×4×4 k-mesh): 11 s on 4 vCPUs (AMD EPYC).", "Our DFT code, HSE06 single point with band energies (8 atoms, 4×4×4 k-mesh, bands at 2 k-points): 35 s on 16 vCPUs (AMD EPYC).", "Our DFT code, r²SCAN single point with band energies (8 atoms, 5×5×5 k-mesh, bands at 4 k-points): 9 s on 4 vCPUs (AMD EPYC).", "Our DFT code, r²SCAN DFPT Γ-point phonons, permittivity and Born charges with their ground state (8 atoms, 5×5×5 k-mesh, further k-points of its own for the field's response): 58 s on 16 vCPUs (AMD EPYC).", "pydefect, finite-size charge corrections, 16 runs: 2 to 4 s each on 4 vCPUs (AMD EPYC), summing to 36 s.", "Its runs, timed or not, include those on the perfect crystal, and the semilocal search for the defect's structures."]}}